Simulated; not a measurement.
{"formula": "C11H16ClN3O6S2", "space_group": "P-1", "property": "band gap", "method": {"name": "HSE06, without phonons or spin–orbit coupling, but for the values that name the coupling", "program": "dft", "known_error": "In our tests on crystals of molecules or rare-gas atoms, HSE06's gap was 2 to 4.6 eV narrower than our G₀W₀'s and 3.8 narrower than one measured band gap, though 0.3 above one edge of absorption."}, "notes": ["Coordinates of k are in the reciprocal axes of the conventional cell."], "values": {"band_gap_eV": 4.22, "gap_type": "direct", "valence_top_at": "zone-boundary point k = (0.5, 0, 0)", "conduction_bottom_at": "zone-boundary point k = (0.5, 0, 0)", "least_direct_gap_eV": 4.22, "band_gap_with_spin_orbit_eV": 4.22}, "structure": {"cell": {"a": 6.629, "b": 9.686, "c": 12.726, "alpha": 86.7, "beta": 77.45, "gamma": 71.22}, "sites": [["C", "2i", 0.0024, 0.2681, 0.1364], ["C", "2i", 0.0489, 0.4352, 0.8263], ["C", "2i", 0.1302, 0.0869, 0.5048], ["C", "2i", 0.1312, 0.4545, 0.195], ["C", "2i", 0.1598, 0.3099, 0.1752], ["C", "2i", 0.1729, 0.9362, 0.5522], ["C", "2i", 0.1761, 0.6188, 0.8884], ["C", "2i", 0.1986, 0.4752, 0.8711], ["C", "2i", 0.2228, 0.0123, 0.1246], ["C", "2i", 0.3101, 0.4918, 0.4733], ["C", "2i", 0.4973, 0.515, 0.3905], ["H", "2i", 0.0251, 0.1684, 0.5661], ["H", "2i", 0.1019, 0.8969, 0.8984], ["H", "2i", 0.1927, 0.9084, 0.1314], ["H", "2i", 0.1908, 0.5972, 0.5035], ["H", "2i", 0.2066, 0.0393, 0.288], ["H", "2i", 0.2502, 0.4832, 0.2279], ["H", "2i", 0.2408, 0.9297, 0.6238], ["H", "2i", 0.2311, 0.4279, 0.4387], ["H", "2i", 0.2822, 0.1108, 0.4738], ["H", "2i", 0.287, 0.8536, 0.4932], ["H", "2i", 0.2946, 0.6461, 0.9225], ["H", "2i", 0.341, 0.0126, 0.0499], ["H", "2i", 0.3312, 0.2611, 0.646], ["H", "2i", 0.3891, 0.5904, 0.6429], ["H", "2i", 0.4345, 0.1409, 0.7419], ["H", "2i", 0.437, 0.584, 0.3258], ["O", "2i", 0.0262, 0.098, 0.4154], ["O", "2i", 0.0975, 0.7334, 0.2605], ["O", "2i", 0.0958, 0.1641, 0.8869], ["O", "2i", 0.3894, 0.4106, 0.5615], ["O", "2i", 0.438, 0.2078, 0.3008], ["O", "2i", 0.4345, 0.8457, 0.8945], ["N", "2i", 0.0189, 0.127, 0.1259], ["N", "2i", 0.3051, 0.1905, 0.7067], ["N", "2i", 0.3171, 0.0295, 0.2152], ["S", "2i", 0.0782, 0.2545, 0.7931], ["S", "2i", 0.3937, 0.1763, 0.2007], ["Cl", "2i", 0.4189, 0.3438, 0.9069]], "relaxed_in": "r²SCAN+rVV10", "starting_structure": "a measured one from the Crystallography Open Database"}, "ground_state": {"method": "r²SCAN+rVV10", "program": "dft", "energy_above_hull_meV_per_atom": 289, "band_gap_eV": 3.43, "magnetic_order": "none"}, "notes_on_the_results": {"notes": ["Spin–orbit coupling doesn't change the gap in r²SCAN on this structure, and so is taken not to change HSE06's."]}, "run_times": {"this_property": ["HSE06 single point with band energies (78 atoms, 12 k-points, bands at 7 k-points): 56 s on 32 vCPUs (Intel Xeon).", "r²SCAN single point, 2 runs (78 atoms): 9 s (16 k-points) and 45 s (60 k-points) on 16 vCPUs.", "r²SCAN single point with band energies, 2 runs (78 atoms, 16 k-points): 73 s (bands at 50 k-points) and 94 s (bands at 87 k-points) on 16 vCPUs (Intel Xeon).", "r²SCAN+SOC single point with band energies (78 atoms, 16 k-points, with a search for the band edges over many further k-points): 79 s on 16 vCPUs (Intel Xeon).", "Together these used 1.8 vCPU-hours.", "Of these, the runs added for a study of the band edges with spin–orbit coupling (methods run: r²SCAN, r²SCAN+SOC) used 80 vCPU-minutes.", "A calculation may also rest on runs that weren't added for it."]}}